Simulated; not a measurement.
{"material": "amorphous SiO₂ on Ge", "family": "amorphous insulators on silicon, germanium and other cubic channels", "design": {"channel": "Ge", "host": "Si", "guest": null, "share": 0.2, "nitrogen": 0}, "what": "one periodic stack of amorphous SiO₂ and Ge(001), with two interfaces", "formula": "Ge88O110Si47", "method": "A stack is periodic, with two abrupt interfaces on Ge(001), and has no native oxide, interlayer, hydrogen or fixed charge. The insulator has just enough extra anions to take the electrons of the faces' cut bonds. The insulator was melted and quenched between the faces by the learned potential PET-MAD, with every mass set to 25 u, under restraints that keep the channel whole, its back bonds free of anions, the anions apart and the film unpolarised. Then r²SCAN relaxed it for up to about eight steps at one k-point, with the channel's inner planes held, and lined up the two sides by the potentials at their atoms. The insulator's edges are medians over 6 cells of the glass alone, which PET-MAD quenched and r²SCAN relaxed. They are from PBE0 with 1/ε∞ of exact exchange, in one snapshot of PET-MAD's zero-point and 300 K vibrations. The channel's edges are HSE06's at r²SCAN's lattice, with the valence edge raised as spin–orbit coupling raises r²SCAN's. The code is our DFT code, but for the channel's lattice and spin–orbit shift and the glass's ε∞, which are VASP's.", "check_against_measurements": {"summary": "This method failed its check, against internal photoemission from one group on 12 channels and photoemission from seven groups on silicon. Between channels, a change in the insulator's conduction edge over the channel's valence edge was 0.68 eV off (root mean square), where 0.5 was allowed and predicting no change gives 0.70. A change of insulator was 0.69 eV off for electrons, against 0.64, and 0.87 for holes, against 0.92. Without silica, both were about twice as far off as predicting no change. Against internal photoemission, the conduction edges of insulators other than silica lay 0.5 eV too low on silicon, on average, and 0.5 eV too high on germanium. Barriers for holes were 0.7 eV too high on average, and Al₂O₃'s and HfO₂'s on silicon 0.9 to 2.3 eV too high. Nine of the alloy channels weren't compared, SiGe among them. The channel's gap, which the barrier for electrons subtracts, is unchecked, as are the density, the permittivity and the bonds.", "properties": {}}, "caveats": ["The potential feels no long-range field, and it sets where the ions near the interface end up, and so the interface's dipole. Melting eight pairs again in r²SCAN moved their mean barriers by up to 0.7 eV, and the standard errors leave that out.", "A stack has a gap if r²SCAN gives it over 0.3 eV at its one k-point. The others are averaged in, and the mean is unsound if they are the majority.", "By our own rule, a cell is partly crystallised if its cations' strongest Bragg peak is over half a perfect crystal's. Glassy ones have 0.15 to 0.4 of it, and some lie between.", "The hybrid's gaps of these glasses can miss those of real films by about 2 eV either way. Silica's is 9.9 eV against a measured 8.9 (Afanas'ev and Stesmans, 2000)."], "this_stack": {"electron_barrier_ev": 4.177, "hole_barrier_ev": 5.035, "r2scan_gap_at_one_k_point_ev": 0.7}, "mean_of_all_stacks": {"electron_barrier_ev": 4.384, "hole_barrier_ev": 4.828, "percent_with_a_gap": 60.0}, "partly_crystallised": false, "strongest_bragg_peak_of_the_cations": 0.327, "mean_atom_of_the_channel_faces": {"bonds_to_insulator_anions": 2.062, "bonds_to_insulator_cations": 0.062, "bonds_along_the_face": 0.0, "share_with_under_four_bonds": 0.0}, "largest_force_left_ev_angstrom": 0.13, "quench_ps": 13.8, "structure_from_learned_potential": {"lattice_angstrom": [[11.361, 0.0, 0.0], [0.0, 11.361, 0.0], [0.0, 0.0, 32.839]], "sites_fractional": [["Ge", 0.9986, 0.9836, 0.4332], ["Ge", 0.2831, 0.2893, 0.4319], ["Ge", 0.9641, 0.4539, 0.4323], ["Ge", 0.3076, 0.7869, 0.436], ["Ge", 0.489, 0.0161, 0.429], ["Ge", 0.7707, 0.2429, 0.4205], ["Ge", 0.4845, 0.5011, 0.439], ["Ge", 0.7756, 0.7738, 0.4362], ["Ge", 0.129, 0.3818, 0.3902], ["Ge", 0.3794, 0.147, 0.386], ["Ge", 0.1386, 0.8692, 0.3933], ["Ge", 0.3858, 0.6326, 0.3899], ["Ge", 0.6235, 0.3806, 0.3931], ["Ge", 0.9009, 0.1216, 0.3831], ["Ge", 0.6288, 0.8828, 0.3927], ["Ge", 0.8736, 0.6196, 0.3938], ["Ge", 0.0143, 0.258, 0.3439], ["Ge", 0.2523, 0.0048, 0.3478], ["Ge", 0.0034, 0.7474, 0.3495], ["Ge", 0.2529, 0.5083, 0.3474], ["Ge", 0.5079, 0.2619, 0.3448], ["Ge", 0.755, 0.001, 0.3466], ["Ge", 0.5089, 0.7566, 0.3469], ["Ge", 0.7484, 0.5026, 0.3482], ["Ge", 0.125, 0.125, 0.3027], ["Ge", 0.375, 0.375, 0.3027], ["Ge", 0.125, 0.625, 0.3027], ["Ge", 0.375, 0.875, 0.3027], ["Ge", 0.625, 0.125, 0.3027], ["Ge", 0.875, 0.375, 0.3027], ["Ge", 0.625, 0.625, 0.3027], ["Ge", 0.875, 0.875, 0.3027], ["Ge", 0.0, 0.0, 0.2595], ["Ge", 0.25, 0.25, 0.2595], ["Ge", 0.0, 0.5, 0.2595], ["Ge", 0.25, 0.75, 0.2595], ["Ge", 0.5, 0.0, 0.2595], ["Ge", 0.75, 0.25, 0.2595], ["Ge", 0.5, 0.5, 0.2595], ["Ge", 0.75, 0.75, 0.2595], ["Ge", 0.125, 0.375, 0.2162], ["Ge", 0.375, 0.125, 0.2162], ["Ge", 0.125, 0.875, 0.2162], ["Ge", 0.375, 0.625, 0.2162], ["Ge", 0.625, 0.375, 0.2162], ["Ge", 0.875, 0.125, 0.2162], ["Ge", 0.625, 0.875, 0.2162], ["Ge", 0.875, 0.625, 0.2162], ["Ge", 0.0, 0.25, 0.173], ["Ge", 0.25, 0.0, 0.173], ["Ge", 0.0, 0.75, 0.173], ["Ge", 0.25, 0.5, 0.173], ["Ge", 0.5, 0.25, 0.173], ["Ge", 0.75, 0.0, 0.173], ["Ge", 0.5, 0.75, 0.173], ["Ge", 0.75, 0.5, 0.173], ["Ge", 0.125, 0.125, 0.1297], ["Ge", 0.375, 0.375, 0.1297], ["Ge", 0.125, 0.625, 0.1297], ["Ge", 0.375, 0.875, 0.1297], ["Ge", 0.625, 0.125, 0.1297], ["Ge", 0.875, 0.375, 0.1297], ["Ge", 0.625, 0.625, 0.1297], ["Ge", 0.875, 0.875, 0.1297], ["Ge", 0.0015, 0.0032, 0.0854], ["Ge", 0.2588, 0.2398, 0.0878], ["Ge", 0.0031, 0.4969, 0.0863], ["Ge", 0.2491, 0.7512, 0.0866], ["Ge", 0.5015, 0.0065, 0.0862], ["Ge", 0.7462, 0.2501, 0.0847], ["Ge", 0.5001, 0.5012, 0.0849], ["Ge", 0.7585, 0.7409, 0.0883], ["Ge", 0.1134, 0.3437, 0.0493], ["Ge", 0.3915, 0.1403, 0.0388], ["Ge", 0.1337, 0.8826, 0.0429], ["Ge", 0.3711, 0.6268, 0.0433], ["Ge", 0.621, 0.3748, 0.039], ["Ge", 0.8726, 0.124, 0.0421], ["Ge", 0.6307, 0.8684, 0.0517], ["Ge", 0.8916, 0.6359, 0.0412], ["Ge", 0.9753, 0.2434, 0.9886], ["Ge", 0.289, 0.9799, 0.0037], ["Ge", 0.0036, 0.7836, 0.9939], ["Ge", 0.2373, 0.4801, 0.0137], ["Ge", 0.4659, 0.3111, 0.985], ["Ge", 0.7715, 0.9631, 0.0072], ["Ge", 0.4952, 0.7706, 0.0055], ["Ge", 0.767, 0.4953, 0.0033], ["O", 0.954, 0.6612, 0.6157], ["O", 0.5806, 0.7748, 0.5297], ["O", 0.3803, 0.7675, 0.4833], ["O", 0.3347, 0.2374, 0.6219], ["Si", 0.8038, 0.1869, 0.8263], ["Si", 0.1249, 0.8708, 0.8227], ["O", 0.242, 0.0394, 0.9561], ["O", 0.434, 0.573, 0.6988], ["Si", 0.8402, 0.3969, 0.865], ["O", 0.7831, 0.1898, 0.5828], ["O", 0.013, 0.5446, 0.5531], ["O", 0.8839, 0.8792, 0.9835], ["O", 0.5926, 0.6404, 0.8918], ["O", 0.4925, 0.3282, 0.9316], ["O", 0.7573, 0.3233, 0.8339], ["Si", 0.4071, 0.1825, 0.5831], ["O", 0.3225, 0.1821, 0.796], ["O", 0.7313, 0.4429, 0.695], ["Si", 0.3993, 0.3156, 0.8937], ["O", 0.3556, 0.9344, 0.4314], ["O", 0.905, 0.1575, 0.9494], ["O", 0.52, 0.0757, 0.4787], ["Si", 0.2161, 0.1822, 0.6419], ["Si", 0.663, 0.6558, 0.9337], ["O", 0.9365, 0.8868, 0.6358], ["Si", 0.7216, 0.7266, 0.7786], ["O", 0.7242, 0.11, 0.4465], ["Si", 0.0087, 0.4279, 0.5262], ["O", 0.27, 0.965, 0.7279], ["O", 0.9362, 0.8522, 0.7222], ["Si", 0.0136, 0.0591, 0.5266], ["O", 0.7708, 0.5021, 0.6209], ["O", 0.6788, 0.1761, 0.9333], ["O", 0.1204, 0.5391, 0.9817], ["O", 0.3875, 0.8684, 0.9861], ["O", 0.5836, 0.7371, 0.9628], ["O", 0.8226, 0.6634, 0.6765], ["O", 0.5234, 0.5822, 0.4843], ["O", 0.2174, 0.2213, 0.4742], ["O", 0.4984, 0.8266, 0.8498], ["O", 0.4024, 0.0392, 0.585], ["O", 0.9156, 0.1561, 0.5146], ["Si", 0.9464, 0.9405, 0.6823], ["O", 0.9534, 0.5375, 0.9294], ["Si", 0.1726, 0.0644, 0.717], ["O", 0.9116, 0.285, 0.6873], ["O", 0.8829, 0.3645, 0.5377], ["O", 0.415, 0.6169, 0.8471], ["O", 0.7759, 0.7643, 0.4901], ["O", 0.6332, 0.6778, 0.8134], ["O", 0.9279, 0.2018, 0.8032], ["O", 0.0694, 0.3249, 0.9527], ["Si", 0.1989, 0.1174, 0.8024], ["O", 0.4424, 0.8019, 0.7256], ["O", 0.1794, 0.7558, 0.8015], ["Si", 0.6033, 0.0565, 0.9353], ["O", 0.343, 0.4069, 0.9833], ["O", 0.3777, 0.3958, 0.4555], ["O", 0.9784, 0.3705, 0.8551], ["Si", 0.455, 0.185, 0.8127], ["O", 0.392, 0.6455, 0.6258], ["O", 0.1275, 0.1188, 0.7594], ["O", 0.6961, 0.869, 0.683], ["O", 0.6354, 0.0703, 0.7205], ["O", 0.9046, 0.4054, 0.9905], ["O", 0.6941, 0.2174, 0.5132], ["Si", 0.926, 0.8705, 0.5856], ["Si", 0.7044, 0.0106, 0.6821], ["O", 0.2615, 0.7448, 0.6966], ["O", 0.7603, 0.8687, 0.7784], ["Si", 0.9004, 0.8309, 0.77], ["O", 0.4656, 0.2752, 0.8516], ["O", 0.311, 0.2074, 0.906], ["O", 0.095, 0.3596, 0.7862], ["Si", 0.3164, 0.6955, 0.5885], ["Si", 0.8228, 0.3554, 0.7182], ["O", 0.1299, 0.1911, 0.8374], ["O", 0.3244, 0.6184, 0.7645], ["O", 0.0257, 0.7874, 0.5632], ["Si", 0.8869, 0.6218, 0.8969], ["O", 0.1243, 0.3465, 0.535], ["O", 0.817, 0.5365, 0.8657], ["Si", 0.819, 0.2365, 0.5377], ["Si", 0.6567, 0.1623, 0.7575], ["O", 0.489, 0.0514, 0.8255], ["O", 0.8645, 0.6915, 0.7804], ["O", 0.6657, 0.9754, 0.9685], ["O", 0.1316, 0.8574, 0.8721], ["O", 0.3384, 0.2358, 0.5436], ["O", 0.7, 0.9769, 0.5148], ["O", 0.7932, 0.833, 0.5682], ["Si", 0.1998, 0.6217, 0.7881], ["O", 0.3734, 0.9286, 0.6573], ["O", 0.9606, 0.9964, 0.5663], ["O", 0.2357, 0.1652, 0.6902], ["Si", 0.878, 0.5737, 0.643], ["Si", 0.3156, 0.9611, 0.6131], ["O", 0.8868, 0.8777, 0.4274], ["O", 0.4689, 0.0898, 0.9486], ["O", 0.0697, 0.0075, 0.6896], ["Si", 0.2075, 0.2346, 0.5232], ["Si", 0.0282, 0.3519, 0.6698], ["O", 0.3263, 0.437, 0.8879], ["O", 0.978, 0.4763, 0.6536], ["Si", 0.6662, 0.1818, 0.6113], ["O", 0.8249, 0.1342, 0.8721], ["O", 0.0767, 0.7698, 0.9464], ["Si", 0.0504, 0.6553, 0.5797], ["O", 0.2093, 0.5392, 0.828], ["Si", 0.0333, 0.2835, 0.821], ["O", 0.138, 0.1186, 0.539], ["Si", 0.5365, 0.6901, 0.8499], ["Si", 0.4875, 0.9607, 0.8629], ["Si", 0.6806, 0.4255, 0.6489], ["O", 0.0214, 0.4817, 0.4806], ["O", 0.8614, 0.3433, 0.4484], ["O", 0.6674, 0.6911, 0.7348], ["O", 0.6909, 0.5328, 0.9579], ["O", 0.0959, 0.574, 0.759], ["Si", 0.342, 0.0784, 0.9237], ["O", 0.1873, 0.6369, 0.5906], ["O", 0.0316, 0.9806, 0.4858], ["Si", 0.699, 0.7277, 0.6883], ["O", 0.9955, 0.8878, 0.8015], ["Si", 0.1102, 0.7408, 0.8994], ["O", 0.6001, 0.6821, 0.6571], ["O", 0.5357, 0.2206, 0.7741], ["O", 0.1023, 0.2709, 0.6378], ["O", 0.3907, 0.6528, 0.5491], ["Si", 0.7116, 0.8369, 0.5267], ["O", 0.7446, 0.2646, 0.7431], ["O", 0.6581, 0.0619, 0.6383], ["O", 0.8177, 0.3417, 0.91], ["Si", 0.4919, 0.5914, 0.6542], ["O", 0.7181, 0.1089, 0.7986], ["O", 0.2099, 0.9819, 0.8153], ["O", 0.9931, 0.6904, 0.8759], ["O", 0.5989, 0.9898, 0.8922], ["Si", 0.0511, 0.4421, 0.7495], ["O", 0.6819, 0.2859, 0.6437], ["O", 0.8435, 0.0387, 0.6867], ["Si", 0.3668, 0.6758, 0.7227], ["Si", 0.3368, 0.8697, 0.7002], ["O", 0.11, 0.3898, 0.7083], ["O", 0.5466, 0.4666, 0.6405], ["Si", 0.0207, 0.4566, 0.9608], ["O", 0.2941, 0.8371, 0.5904], ["O", 0.7938, 0.7056, 0.9207], ["Si", 0.4722, 0.6938, 0.5112], ["O", 0.547, 0.209, 0.5852], ["O", 0.2228, 0.6503, 0.897], ["O", 0.9078, 0.4359, 0.7469], ["Si", 0.6584, 0.0946, 0.4904], ["Si", 0.2956, 0.5615, 0.8663], ["O", 0.3665, 0.9823, 0.8886], ["Si", 0.8096, 0.2003, 0.9158], ["O", 0.2034, 0.0496, 0.6216]]}, "structure_after_r2scan": {"lattice_angstrom": [[11.361, 0.0, 0.0], [0.0, 11.361, 0.0], [0.0, 0.0, 32.839]], "sites_fractional": [["Ge", 0.9852, 0.9794, 0.4309], ["Ge", 0.2696, 0.2845, 0.4307], ["Ge", 0.9555, 0.4528, 0.4319], ["Ge", 0.2973, 0.7805, 0.4321], ["Ge", 0.4775, 0.0108, 0.4266], ["Ge", 0.7626, 0.2417, 0.4189], ["Ge", 0.4725, 0.4953, 0.437], ["Ge", 0.7652, 0.772, 0.4337], ["Ge", 0.1207, 0.3819, 0.3899], ["Ge", 0.3698, 0.1437, 0.3852], ["Ge", 0.1307, 0.8684, 0.3931], ["Ge", 0.3811, 0.6294, 0.3879], ["Ge", 0.6154, 0.3777, 0.3931], ["Ge", 0.8932, 0.1215, 0.382], ["Ge", 0.6206, 0.8816, 0.3921], ["Ge", 0.8651, 0.6165, 0.3934], ["Ge", 0.0108, 0.2557, 0.3433], ["Ge", 0.2474, 0.0, 0.347], ["Ge", 0.9988, 0.7449, 0.3491], ["Ge", 0.2488, 0.5045, 0.3463], ["Ge", 0.5024, 0.2576, 0.3444], ["Ge", 0.7504, 0.9973, 0.3459], ["Ge", 0.5059, 0.7539, 0.3456], ["Ge", 0.7436, 0.4979, 0.3473], ["Ge", 0.125, 0.125, 0.3027], ["Ge", 0.375, 0.375, 0.3027], ["Ge", 0.125, 0.625, 0.3027], ["Ge", 0.375, 0.875, 0.3027], ["Ge", 0.625, 0.125, 0.3027], ["Ge", 0.875, 0.375, 0.3027], ["Ge", 0.625, 0.625, 0.3027], ["Ge", 0.875, 0.875, 0.3027], ["Ge", 0.0, 0.0, 0.2595], ["Ge", 0.25, 0.25, 0.2595], ["Ge", 0.0, 0.5, 0.2595], ["Ge", 0.25, 0.75, 0.2595], ["Ge", 0.5, 0.0, 0.2595], ["Ge", 0.75, 0.25, 0.2595], ["Ge", 0.5, 0.5, 0.2595], ["Ge", 0.75, 0.75, 0.2595], ["Ge", 0.125, 0.375, 0.2162], ["Ge", 0.375, 0.125, 0.2162], ["Ge", 0.125, 0.875, 0.2162], ["Ge", 0.375, 0.625, 0.2162], ["Ge", 0.625, 0.375, 0.2162], ["Ge", 0.875, 0.125, 0.2162], ["Ge", 0.625, 0.875, 0.2162], ["Ge", 0.875, 0.625, 0.2162], ["Ge", 0.0, 0.25, 0.173], ["Ge", 0.25, 0.0, 0.173], ["Ge", 0.0, 0.75, 0.173], ["Ge", 0.25, 0.5, 0.173], ["Ge", 0.5, 0.25, 0.173], ["Ge", 0.75, 0.0, 0.173], ["Ge", 0.5, 0.75, 0.173], ["Ge", 0.75, 0.5, 0.173], ["Ge", 0.125, 0.125, 0.1297], ["Ge", 0.375, 0.375, 0.1297], ["Ge", 0.125, 0.625, 0.1297], ["Ge", 0.375, 0.875, 0.1297], ["Ge", 0.625, 0.125, 0.1297], ["Ge", 0.875, 0.375, 0.1297], ["Ge", 0.625, 0.625, 0.1297], ["Ge", 0.875, 0.875, 0.1297], ["Ge", 0.0005, 0.0013, 0.0858], ["Ge", 0.2546, 0.2439, 0.0876], ["Ge", 0.0014, 0.4963, 0.086], ["Ge", 0.2484, 0.7493, 0.0868], ["Ge", 0.5001, 0.0071, 0.0864], ["Ge", 0.7437, 0.2507, 0.0845], ["Ge", 0.4962, 0.5011, 0.085], ["Ge", 0.7568, 0.7414, 0.0883], ["Ge", 0.1009, 0.3365, 0.0487], ["Ge", 0.3824, 0.1352, 0.0387], ["Ge", 0.1244, 0.8735, 0.0431], ["Ge", 0.3617, 0.6195, 0.0422], ["Ge", 0.6126, 0.3721, 0.0385], ["Ge", 0.8644, 0.1156, 0.0424], ["Ge", 0.6217, 0.8627, 0.0517], ["Ge", 0.8835, 0.63, 0.04], ["Ge", 0.9558, 0.2322, 0.9867], ["Ge", 0.2781, 0.9734, 0.0055], ["Ge", 0.9902, 0.7779, 0.994], ["Ge", 0.2238, 0.4718, 0.0138], ["Ge", 0.4536, 0.3031, 0.9863], ["Ge", 0.76, 0.9561, 0.007], ["Ge", 0.4846, 0.7649, 0.0062], ["Ge", 0.7558, 0.4915, 0.0029], ["O", 0.9413, 0.6516, 0.6188], ["O", 0.5579, 0.7766, 0.5226], ["O", 0.3435, 0.742, 0.4819], ["O", 0.3049, 0.228, 0.6209], ["Si", 0.7777, 0.1756, 0.8248], ["Si", 0.0992, 0.8566, 0.8221], ["O", 0.2224, 0.029, 0.9584], ["O", 0.4045, 0.5606, 0.6974], ["Si", 0.8152, 0.3846, 0.8641], ["O", 0.7564, 0.1798, 0.581], ["O", 0.9845, 0.5359, 0.5545], ["O", 0.8735, 0.8759, 0.9824], ["O", 0.5728, 0.6369, 0.8921], ["O", 0.4753, 0.3175, 0.9323], ["O", 0.7322, 0.3124, 0.8324], ["Si", 0.3805, 0.1748, 0.5826], ["O", 0.2965, 0.1676, 0.7975], ["O", 0.7059, 0.4358, 0.6936], ["Si", 0.3786, 0.3053, 0.8956], ["O", 0.35, 0.9261, 0.4349], ["O", 0.8754, 0.149, 0.9491], ["O", 0.5068, 0.0784, 0.4749], ["Si", 0.1876, 0.1707, 0.6411], ["Si", 0.6476, 0.6492, 0.9335], ["O", 0.9051, 0.881, 0.6343], ["Si", 0.6956, 0.7194, 0.7776], ["O", 0.717, 0.1089, 0.4452], ["Si", 0.9864, 0.422, 0.5261], ["O", 0.2357, 0.9491, 0.7262], ["O", 0.9092, 0.8445, 0.7207], ["Si", 0.9897, 0.0516, 0.5248], ["O", 0.7458, 0.4999, 0.6197], ["O", 0.6514, 0.1626, 0.9291], ["O", 0.1084, 0.5251, 0.9792], ["O", 0.3773, 0.8635, 0.9869], ["O", 0.574, 0.733, 0.9633], ["O", 0.7941, 0.658, 0.6755], ["O", 0.5094, 0.5773, 0.4822], ["O", 0.1976, 0.2195, 0.4726], ["O", 0.4652, 0.8137, 0.8489], ["O", 0.3776, 0.0315, 0.5851], ["O", 0.8928, 0.1503, 0.5137], ["Si", 0.9161, 0.9338, 0.6811], ["O", 0.9349, 0.524, 0.9289], ["Si", 0.1436, 0.0534, 0.7159], ["O", 0.8815, 0.272, 0.6873], ["O", 0.8603, 0.3584, 0.537], ["O", 0.3969, 0.5993, 0.8466], ["O", 0.7629, 0.7664, 0.4876], ["O", 0.6098, 0.6714, 0.8132], ["O", 0.9009, 0.1887, 0.801], ["O", 0.0484, 0.3113, 0.9509], ["Si", 0.173, 0.102, 0.802], ["O", 0.4097, 0.7881, 0.7246], ["O", 0.1519, 0.7392, 0.802], ["Si", 0.5813, 0.0415, 0.9353], ["O", 0.3296, 0.3963, 0.984], ["O", 0.3658, 0.3906, 0.4532], ["O", 0.9527, 0.3541, 0.8543], ["Si", 0.4287, 0.1731, 0.8143], ["O", 0.3628, 0.6363, 0.6252], ["O", 0.1027, 0.1075, 0.7588], ["O", 0.6648, 0.8617, 0.6814], ["O", 0.6038, 0.0616, 0.7196], ["O", 0.8884, 0.397, 0.9901], ["O", 0.6738, 0.2173, 0.511], ["Si", 0.8976, 0.865, 0.5842], ["Si", 0.6736, 0.0032, 0.6812], ["O", 0.2297, 0.7295, 0.6952], ["O", 0.7357, 0.8609, 0.7774], ["Si", 0.8749, 0.8213, 0.7686], ["O", 0.4405, 0.2648, 0.8525], ["O", 0.2899, 0.1979, 0.908], ["O", 0.0695, 0.3437, 0.7858], ["Si", 0.2961, 0.6878, 0.586], ["Si", 0.7932, 0.3451, 0.7176], ["O", 0.1007, 0.1725, 0.837], ["O", 0.2945, 0.6033, 0.7633], ["O", 0.9951, 0.7776, 0.5629], ["Si", 0.8697, 0.6081, 0.8963], ["O", 0.1006, 0.3382, 0.5347], ["O", 0.7976, 0.525, 0.8648], ["Si", 0.7966, 0.2308, 0.5368], ["Si", 0.6264, 0.1525, 0.7569], ["O", 0.4661, 0.0408, 0.8276], ["O", 0.8377, 0.682, 0.7781], ["O", 0.6514, 0.9697, 0.969], ["O", 0.1059, 0.8473, 0.8714], ["O", 0.3142, 0.2272, 0.5426], ["O", 0.6821, 0.976, 0.5121], ["O", 0.7654, 0.8288, 0.5661], ["Si", 0.1728, 0.6054, 0.7886], ["O", 0.3433, 0.9146, 0.6564], ["O", 0.9373, 0.9887, 0.5645], ["O", 0.21, 0.1524, 0.6892], ["Si", 0.8541, 0.5668, 0.6432], ["Si", 0.2895, 0.9514, 0.612], ["O", 0.8765, 0.8729, 0.4215], ["O", 0.448, 0.0765, 0.9491], ["O", 0.0382, 0.0032, 0.688], ["Si", 0.1842, 0.2275, 0.5217], ["Si", 0.9982, 0.3386, 0.6699], ["O", 0.305, 0.4265, 0.8896], ["O", 0.9469, 0.4627, 0.654], ["Si", 0.6401, 0.1756, 0.61], ["O", 0.8021, 0.1233, 0.8705], ["O", 0.0598, 0.7589, 0.9459], ["Si", 0.0268, 0.6475, 0.5797], ["O", 0.1888, 0.5233, 0.8284], ["Si", 0.0067, 0.2669, 0.8203], ["O", 0.1153, 0.1101, 0.5363], ["Si", 0.5133, 0.6802, 0.8499], ["Si", 0.4597, 0.9469, 0.8641], ["Si", 0.6562, 0.4207, 0.6472], ["O", 0.0051, 0.4803, 0.4814], ["O", 0.8542, 0.3405, 0.4468], ["O", 0.6387, 0.6852, 0.7341], ["O", 0.6759, 0.5258, 0.9575], ["O", 0.0672, 0.5585, 0.7601], ["Si", 0.3199, 0.0682, 0.9252], ["O", 0.1665, 0.6301, 0.5854], ["O", 0.0056, 0.972, 0.4843], ["Si", 0.6696, 0.7206, 0.6875], ["O", 0.9706, 0.8752, 0.8003], ["Si", 0.0912, 0.7298, 0.8988], ["O", 0.5703, 0.6739, 0.6567], ["O", 0.5065, 0.2085, 0.775], ["O", 0.0725, 0.2579, 0.6377], ["O", 0.3814, 0.6478, 0.5491], ["Si", 0.6902, 0.8356, 0.5231], ["O", 0.7102, 0.2568, 0.7417], ["O", 0.6293, 0.0569, 0.6375], ["O", 0.79, 0.3305, 0.9089], ["Si", 0.4635, 0.582, 0.6532], ["O", 0.6916, 0.0983, 0.7971], ["O", 0.1857, 0.9656, 0.8132], ["O", 0.9772, 0.6739, 0.875], ["O", 0.5718, 0.966, 0.894], ["Si", 0.0228, 0.427, 0.7498], ["O", 0.6598, 0.2817, 0.6412], ["O", 0.8125, 0.0304, 0.6862], ["Si", 0.3353, 0.6616, 0.7216], ["Si", 0.3044, 0.8547, 0.6989], ["O", 0.0806, 0.3764, 0.7081], ["O", 0.5213, 0.4594, 0.6387], ["Si", 0.0045, 0.4446, 0.9604], ["O", 0.2716, 0.829, 0.5879], ["O", 0.7785, 0.6956, 0.9193], ["Si", 0.4511, 0.6867, 0.5083], ["O", 0.5199, 0.2035, 0.5845], ["O", 0.2063, 0.6428, 0.8957], ["O", 0.8796, 0.4217, 0.747], ["Si", 0.6438, 0.0943, 0.4876], ["Si", 0.2761, 0.5487, 0.8663], ["O", 0.3392, 0.9725, 0.8895], ["Si", 0.7834, 0.1889, 0.9143], ["O", 0.1762, 0.0385, 0.6202]]}, "definitions": "The barrier for holes is the channel's valence edge less the insulator's, and that for electrons is the insulator's conduction edge less the channel's. By our own rule, the glass's valence edge passes over one filled level for every 20 anions, which in oxides usually puts it 0.2 to 0.7 eV under the highest, and with nitrogen can put it further. Its conduction edge passes over up to as many empty levels that are spread over fewer than ten atoms.", "run_times": ["r²SCAN and HSE06 on the channel's crystal in our DFT code (8 atoms): 44 s on 16 vCPUs (Intel Xeon).", "melt, quench and vibrations of the glass with PET-MAD, 6 runs (117 atoms): 2,438 to 2,602 s each on 4 vCPUs (AMD EPYC).", "r²SCAN relaxation of the glass in our DFT code, 6 runs (117 atoms): 114 to 294 s each on 16 vCPUs (AMD EPYC, Intel Xeon).", "levels of the glass in our DFT code, once with HSE06 and twice with dielectric-dependent PBE0, 6 runs (117 atoms): 205 to 374 s each on 16 vCPUs (AMD EPYC, Intel Xeon).", "melt and quench of the insulator on the channel with PET-MAD, 10 runs (245 atoms): 572 to 2,098 s each on 16 vCPUs (AMD EPYC, Intel Xeon).", "r²SCAN relaxation of the stack in our DFT code, 10 runs (245 atoms): 222 to 817 s each on 16 vCPUs (AMD EPYC, Intel Xeon)."]}